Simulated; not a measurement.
{"formula": "MnPtGa", "space_group": "P6_3/mmc", "property": "the formation energy and the cohesive energy", "method": {"name": "the RPA on formation and cohesion, starting from the crystal as relaxed in r²SCAN", "program": "VASP 6.6.1", "as_run": ["VASP calculated the energy by the RPA, with exact exchange, on r²SCAN's orbitals, for the structure that r²SCAN relaxed, and moved no atom."], "by_quantity": ["formation energy: RPA; from α-Mn", "cohesive energy: RPA"], "in_general": "Exact exchange plus correlation in the random-phase approximation (RPA), on r²SCAN's orbitals, for the relaxed crystal, its elements and most free atoms, without vibrations. It takes metals and magnets. In our tests it missed 41 measured formation enthalpies by 0.05 eV per atom on average, and r²SCAN by 0.07. Twelve light insulators' cohesive energies were 0.1 to 0.4 eV per atom below the measurements in Goldzak et al. (2022). VASP gives the exchange and correlation energies. In a second check, our DFT code repeats them for the crystal and most elements, but no free atom. Our own scripts combine and extrapolate runs with several cutoffs, k-meshes, boxes and frozen cores.", "caveats": ["In our two tests on magnetic alloys the RPA was no surer than r²SCAN: both came within 0.02 eV per atom of CoPt's measured formation enthalpy, and bound FePt about 0.1 too strongly.", "The error is judged from the changes with the k-mesh and from tests against a second program. The cohesive energy's error also has an allowance for the free atoms, which is largest, and partly a guess, for an open d shell. Both errors leave out the RPA's own error.", "The RPA's orbitals, r²SCAN's and not PBEsol's, were chosen here partly because they matched measured energies and volumes slightly better, in tests that may have included this crystal."]}, "notes": ["VASP calculated the energy by the RPA, with exact exchange, on r²SCAN's orbitals, for the structure that r²SCAN relaxed, and moved no atom.", "In our two tests on magnetic alloys the RPA was no surer than r²SCAN: both came within 0.02 eV per atom of CoPt's measured formation enthalpy, and bound FePt about 0.1 too strongly.", "Each code has its own such shift, which cancels in a formation energy as far as the atoms keep their elements' moments.", "The exact exchange has a correction for the frozen outer core of Ga, from separate runs with and without those shells in the valence.", "The error is judged from the changes with the k-mesh and from tests against a second program. The cohesive energy's error also has an allowance for the free atoms, which is largest, and partly a guess, for an open d shell. Both errors leave out the RPA's own error. The calculations went as far as 64 k-points for MnPtGa, with reduced cutoffs on the finest mesh."], "structure": {"cell": {"a": 4.326, "c": 5.577}, "sites": [["Mn", "2a", 0, 0, 0], ["Pt", "2c", "1/3", "2/3", 0.25], ["Ga", "2d", "1/3", "2/3", 0.75]], "relaxed_in": "r²SCAN", "starting_structure": "a measured one from the Crystallography Open Database"}, "values": {"formation_energy_by_the_RPA_in_eV_per_atom": "-0.64 (from α-Mn)", "cohesive_energy_by_the_RPA_in_eV_per_atom": 4.22}, "notes_on_the_results": {"notes": ["Formation energy by the RPA: −0.64 ± 0.04 eV per atom, from α-Mn (space group I-43m), fcc Pt (space group Fm-3m) and α-Ga (space group Cmce), whose energies were found beforehand. That form of Mn is over our size limit for this set-up of the RPA, so its energy is taken as that of antiferromagnetic γ-Mn (space group I4/mmm), less the 64 meV per atom by which PBE puts that above it. r²SCAN makes the moments of metallic Mn too large, so the magnetic part of its energy is the RPA's on PBEsol's orbitals, which in VASP lowers the metal's energy by 0.03 eV for each Mn atom. Solid Pt and Ga are as r²SCAN+rVV10 relaxed them, and Mn as PBE did.", "r²SCAN itself gives a formation energy of −0.656 eV per atom, from antiferromagnetic δ-Mn (space group Im-3m, lower in r²SCAN than its usual form). From the RPA's forms of the elements it would give about −0.69.", "Cohesive energy by the RPA: 4.22 ± 0.11 eV per atom, from free atoms, without zero-point motion. For comparison, it gives 2.46 for α-Mn, 5.6 ± 0.3 for fcc Pt and 2.72 for α-Ga, in eV per atom.", "r²SCAN itself gives a cohesive energy of 4.57 eV per atom. All of these leave out spin–orbit coupling, which lowers a free atom of Pt, whose shell is open. That alone would make a measured cohesive energy lower, by up to about 0.20 eV per atom.", "MnPtGa was run with spin, in the magnetic order that it was relaxed in, and r²SCAN's orbitals give it up to 3.9 μB on an atom.", "The energy of MnPtGa is lowered by an estimated 0.01 eV per atom, in step with its pure elements' when their magnetism is taken from PBEsol's orbitals, which give truer moments."], "on_the_method": {"uncertainty_of_the_calculation": {"formation energy": "0.04 eV per atom", "cohesive energy": "0.11 eV per atom"}}}, "run_times": {"this_calculation": ["Choice of k-meshes: 1 s on 4 vCPUs (AMD EPYC).", "VASP, r²SCAN ground state, 2 runs (6 atoms, spin-polarised): 26 s (12 k-points) and 13 min (3,888 k-points) on 16 vCPUs (Intel Xeon).", "VASP, RPA@r²SCAN total energy with its ground state (6 atoms, 12 k-points, 540 eV cutoff, all bands, 360 eV response cutoff, spin-polarised): 47 min on 32 vCPUs (AMD EPYC).", "VASP, EXX@r²SCAN energy with its ground state, 2 runs (6 atoms, 18 k-points, spin-polarised): 79 s to 1.8 min each on 16 vCPUs (AMD EPYC).", "VASP, RPA@r²SCAN total energy at reduced cutoffs with its ground state (6 atoms, 12 k-points, 400 eV cutoff, bands to 220 eV, 150 eV response cutoff, spin-polarised): 3.7 min on 16 vCPUs (Intel Xeon).", "VASP, RPA@r²SCAN total energy at reduced cutoffs with its ground state, 2 runs (6 atoms, 400 eV cutoff, bands to 220 eV, 150 eV response cutoff, spin-polarised): 7.5 min (32 k-points) and 28 min (4×4×4 k-mesh) on 32 vCPUs (AMD EPYC).", "Together these used 49 vCPU-hours."]}}